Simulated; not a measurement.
{"formula": "Cr2S3", "space_group": "R-3m", "property": "band gap", "method": {"name": "HSE06, without phonons or spin–orbit coupling", "program": "dft", "known_error": "In our tests on 44 magnetic insulators of 3d metals, HSE06 missed the measured gap, mostly an edge of absorption, by 0.7 eV on average, and was usually too wide."}, "notes": ["Whether the gap is direct is judged in the zone of the magnetic cell, which is twice as large as the crystal's primitive cell and folds its bands.", "HSE06 can open a false gap in a magnetic chalcogenide, pnictide or intermetallic compound of V, Cr, Fe, Co or Ni that is really a metal, or make a real gap far too wide: in one of our tests three times the measured one.", "The remaining notes are on the crystal's structure and ground state.", "r²SCAN+rVV10 can choose the wrong magnetic order, or give one to a crystal that really has none."], "caution": "The crystal's structure or ground state is in some doubt; see the notes after the results.", "structure": {"cell": {"a": 3.425, "c": 27.73}, "sites": [["Cr", "6c", 0, 0, 0.2767], ["S", "3a", 0, 0, 0], ["S", "6c", 0, 0, 0.4344]], "relaxed_in": "r²SCAN+rVV10", "starting_structure": "a calculated one from the Open Quantum Materials Database"}, "values": {"band_gap_eV": 2.12, "gap_type": "indirect", "least_direct_gap_eV": 2.38}, "measured": ["Measured on Cr2S3 (phase not stated): band gap 0.9 eV (n-type).", "Measured on Cr2S3 (R-3): band gap 0.98 eV (powder, UV-Vis absorption)."], "ground_state": {"method": "r²SCAN+rVV10", "program": "dft", "energy_above_hull_meV_per_atom": 105, "band_gap_eV": 1.14, "magnetic_order": "antiferromagnetic"}, "notes_on_the_results": {"notes": ["The remaining notes are on the crystal's structure and ground state.", "The crystal lies 105 meV per atom above another structure of this formula, a measured one (COD 9007441) in space group R-3."]}, "run_times": {"this_property": ["HSE06 single point with band energies (10 atoms, 49 k-points, bands at 5 k-points, spin-polarised): 28 s on 16 vCPUs (Intel Xeon)."]}}